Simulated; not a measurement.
{"formula": "YScTe2", "space_group": "P-3m1", "property": "plasma frequency and Fermi velocity", "method": {"name": "r²SCAN+rVV10", "program": "The DFT code and BoltzTraP2 26.3.1", "known_error": "In our tests on 28 metals, its plasma frequencies missed the measured ones by 13% in the median and were mostly too high, most of all in the magnets Fe and FeSn, at 1.7 and 2.6 times the measured."}, "notes": ["BoltzTraP2 interpolated the bands from 214 irreducible k-points. The sums over the Fermi surface are at 300 K, without spin–orbit coupling. The plasma frequency is Drude's, unscreened. All electrons are taken to have one mean free path λ, which isn't calculated. Correlations that make electrons heavier are left out."], "structure": {"cell": {"a": 4.188, "c": 7.193}, "sites": [["Y", "1a", 0, 0, 0], ["Sc", "1b", 0, 0, 0.5], ["Te", "2d", "1/3", "2/3", 0.2647]], "relaxed_in": "r²SCAN+rVV10", "starting_structure": "a calculated one from the Open Quantum Materials Database"}, "values": {"plasma_frequency_eV": 3.2, "rms_fermi_velocity_1e5_m_per_s": 4.06, "resistivity_times_mean_free_path_1e-16_ohm_m2": 20.8, "lowest_plasma_frequency_eV": 2.9, "highest_plasma_frequency_eV": 3.74, "resistivity_times_mean_free_path_along_best_axis_1e-16_ohm_m2": 15.6, "resistivity_times_mean_free_path_along_worst_axis_1e-16_ohm_m2": 25.0}, "ground_state": {"method": "r²SCAN+rVV10", "program": "dft", "energy_above_hull_meV_per_atom": 13, "magnetic_order": "none"}, "notes_on_the_results": {"notes": ["The plasma frequency is 2.90 eV in the ab plane and 3.74 along c, with a root mean square of 3.20. On their own k-mesh, these sums have 0.65 states per eV and atom at the Fermi level.", "The resistivity times λ is 25.0 × 10⁻¹⁶ Ω m² in the ab plane and 15.6 along c, with a harmonic mean of 20.8."]}, "run_times": {"this_property": ["r²SCAN+rVV10 single point with band energies, 2 runs (4 atoms, 450 k-points): 10 s (bands at 94 k-points) and 14 s (bands at 214 k-points) on 4 vCPUs (AMD EPYC).", "r²SCAN+rVV10 single point with band energies (4 atoms, 450 k-points, bands at 320 k-points): 8 s on 16 vCPUs (AMD EPYC).", "BoltzTraP2, band interpolation and Boltzmann transport, 2 runs (4 atoms, 5 bands): 3 s (94 irreducible k-points) and 3 s (214 irreducible k-points) on 4 vCPUs (AMD EPYC).", "Together these used 4.1 vCPU-minutes."]}}